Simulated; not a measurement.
{"formula": "BaMgAg2Ga", "space_group": "Imm2", "property": "relaxed structure and formation energy", "method": {"name": "r²SCAN", "program": "dft", "known_error": "On alloys and other crystals with few anions or none in our tests, it missed measured formation enthalpies by 0.05 eV per atom and volumes by 1.5% on average. Its competing phases and elements may have used any of our builds. Put on one zero, their energies agreed within 0.13 meV per atom in nine of ten, but about one magnetic run in fifty ended in another state."}, "notes": ["A learned potential took the relaxation's first steps, and DFT finished it. No distortion of lower symmetry was looked for, except any that an order of spins or orbitals brings, so the crystal may be unstable against one.", "The hull is built from a list of measured and predicted phases of these elements, in the same method. Most of those were relaxed by a learned potential and then loosely by DFT, which in a few left the potential's cell as it was.", "In our tests the cohesive energies of 22 transition metals missed by 0.4 eV per atom on average, and a compound carries its elements' errors in proportion.", "The states at the Fermi level are averaged over about 0.1 eV.", "A label such as Ag1 counts that element's sites, in the structure's order.", "The formation energy is relative to bcc Ba, hcp Mg, fcc Ag and α-Ga.", "Our list of phases has no other structure of this formula, so none was compared."], "structure": {"cell": {"a": 4.36, "b": 4.726, "c": 12.065}, "sites": [["Ba", "2a", 0, 0, 0], ["Mg", "2b", 0, 0.5, 0.2547], ["Ag", "2a", 0, 0, 0.6084], ["Ag", "2b", 0, 0.5, 0.7549], ["Ga", "2a", 0, 0, 0.3793]], "relaxed_in": "r²SCAN", "before_relaxation": {"source": "a calculated one from the Alexandria database", "space_group": "Imm2", "cell": {"a": 4.501, "b": 4.628, "c": 12.241}, "sites": [["Ba", "2a", 0, 0, 0], ["Mg", "2b", 0, 0.5, 0.2521], ["Ag", "2a", 0, 0, 0.6112], ["Ag", "2b", 0, 0.5, 0.7611], ["Ga", "2a", 0, 0, 0.3843]]}}, "values": {"formation_energy_eV_per_atom": -0.253, "energy_above_hull_meV_per_atom": 92, "cohesive_energy_eV_per_atom": 2.72, "band_gap_eV": 0.0, "states_at_fermi_level_per_eV_per_atom": 0.55, "unenhanced_sommerfeld_coefficient_mJ_per_K2_per_mol_of_atoms": 1.29, "density_g_per_cm3": 5.97, "volume_Å3_per_atom": 24.86, "magnetic_order": "none", "dimensions_of_bonding": 3, "is_polar": true, "nearest_neighbours_Å": {"Ag–Ga": 2.65, "Mg–Ga": 2.8, "Ba–Ag": 3.47}, "neighbours": {"Ba": "8 Ag (4 at 3.47, 2 at 3.77 and 2 at 3.79 Å), 4 Ga at 3.53 Å and 4 Mg (2 at 3.68 and 2 at 3.88 Å)", "Mg": "2 Ga at 2.80 Å, 6 Ag (2 at 2.81 and 4 at 3.22 Å) and 4 Ba (2 at 3.68 and 2 at 3.88 Å)", "Ag1": "1 Ga at 2.76 Å, 2 Mg at 2.81 Å, 2 Ag at 2.95 Å and 4 Ba at 3.47 Å", "Ag2": "2 Ga at 2.65 Å (111° apart), 2 Ag at 2.95 Å, 4 Mg at 3.22 Å and 4 Ba (2 at 3.77 and 2 at 3.79 Å) [distorted cuboctahedron]", "Ga": "3 Ag (2 at 2.65 and 1 at 2.76 Å), 2 Mg at 2.80 Å and 4 Ba at 3.53 Å"}, "lowest_mixture_of_other_formulas": [{"formula": "MgAg", "space_group": "Pm-3m", "share_of_atoms": 0.4, "formation_energy_eV_per_atom": -0.211, "structure_is_from": "the Materials Project"}, {"formula": "BaAg2", "space_group": "P6/mmm", "share_of_atoms": 0.3, "formation_energy_eV_per_atom": -0.291, "structure_is_from": "the Materials Project"}, {"formula": "BaGa2", "space_group": "P6/mmm", "share_of_atoms": 0.3, "formation_energy_eV_per_atom": -0.577, "structure_is_from": "the Materials Project"}], "energy_above_that_mixture_meV_per_atom": 92}, "notes_on_the_results": {"notes": ["The BaAg₂ in the mixture lies 7 meV per atom below a measured form, which is in space group Imma (COD 2009180).", "No lower state came from starting with parallel spins. The first, coarse run had moments, which died in the relaxation."]}, "run_times": {"relaxation_and_ground_state": ["The learned potential PET-MAD, first guess at the structure, which DFT may not use (5 atoms): 12 s on 4 vCPUs (Intel Xeon).", "r²SCAN single point, 5 runs (5 atoms): from 7 s (243 k-points, light settings) to 33 s (720 k-points) on 4 vCPUs, summing to 99 s.", "r²SCAN relaxation (5 atoms, 320 k-points, spin-polarised, 7 steps): 23 s on 16 vCPUs (Intel Xeon).", "r²SCAN single point with band energies (5 atoms, 432 k-points, bands at 258 k-points): 68 s on 4 vCPUs (Intel Xeon).", "Together these used 18 vCPU-minutes."]}}